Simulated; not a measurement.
{"formula": "Tl3PuF7", "space_group": "Cm", "property": "magnetic ground state among collinear orders", "method": {"name": "r²SCAN", "program": "dft", "known_error": "On compounds of Ce, Yb and the actinides in our tests, it told rightly whether a magnet has a net moment or is an antiferromagnet in 29 of 41, and gave moments to 30 of 43 that have no magnetic order."}, "notes": ["The moments are spins alone, and a site's is that within a sphere whose radius is about 0.4 of its atom's shortest bond.", "The values with spin–orbit coupling rest on a further run, with no atom moved and the spins started along c. All the others leave it out. A small change in an actinide's spin doesn't show that the coupling matters little.", "A partly filled 5f shell has several states in r²SCAN, and a calculation can end in one that is up to 0.1 eV per atom above the lowest, with another gap and another ranking of the magnetic orders.", "The moments on plutonium are the spins alone, without the orbital moment, which opposes the spin and is usually as large or larger. The real moments on plutonium, and their order, may be quite different, or they may vanish.", "r²SCAN puts the filled 5f levels of plutonium too high and the empty ones too low, so the real gap may be much wider than r²SCAN's, as it was by 1.5 to 2 eV in our tests of three dioxides."], "caution": "Some of these results are doubtful; see the notes after them.", "values": {"magnetic_order": "ferromagnetic", "kind_of_order_is_decided_in_this_method": false, "net_moment_μB_per_formula_unit": 4.0, "magnetisation_T": 0.21, "site_moments_μB": {"Pu": 3.5}, "with_spin_orbit": {"sizes_of_spin_moments_μB": {"Pu": 3.33}, "net_spin_moment_μB_per_formula_unit": 3.84}, "without_it_on_the_same_k_points": {"sizes_of_spin_moments_μB": {"Pu": 3.5}, "net_spin_moment_μB_per_formula_unit": 4.0}, "list_of_orders": [{"order": "parallel spins", "energy_meV_per_magnetic_atom": 0}, {"order": "spins opposed in all of the Pu–Pu pairs at 6.00 Å and all at 7.02 Å", "energy_meV_per_magnetic_atom": 0.1}, {"order": "spins opposed in half of the Pu–Pu pairs at 6.00 Å and all at 7.02 Å", "energy_meV_per_magnetic_atom": 0.1}, {"order": "spins opposed in all of the Pu–Pu pairs at 6.00 Å and none at 7.02 Å", "energy_meV_per_magnetic_atom": 0.1}]}, "structure": {"cell": {"a": 8.532, "b": 8.444, "c": 7.022, "beta": 118.59}, "sites": [["Tl", "2a", 0, 0, 0], ["Tl", "4b", -0.0059, 0.2471, 0.5257], ["Pu", "2a", 0.5431, 0, 0.0624], ["F", "2a", 0.3964, 0, 0.2555], ["F", "2a", 0.6298, 0, 0.8081], ["F", "2a", 0.8491, 0, 0.234], ["F", "4b", 0.1362, 0.2763, 0.2553], ["F", "4b", 0.3608, 0.1777, 0.8469]], "relaxed_in": "r²SCAN", "starting_structure": "a calculated one from the Alexandria database"}, "ground_state": {"method": "r²SCAN", "program": "dft", "energy_above_hull_meV_per_atom": 10}, "notes_on_the_results": {"notes": ["By their coarse meshes of k-points, the list's energies can be several meV off.", "The lowest orders that were compared lie within 1 meV per magnetic atom of each other, so in this method the crystal would order only below about 10 K, if at all, unless other pairs of spins couple more strongly.", "The crystal's relaxation moved far from the starting structure.", "The magnetic order is undecided, since the lowest states are too close to rank with confidence. One of them has opposed spins and no net moment, and the values are for another.", "This is the lowest state found from six collinear starts. The list's distances and energies, per Pu, are from rougher runs with fewer k-points, on the structure relaxed from parallel spins. With the full k-points, and relaxed only where that promised a gain, the best other state (spins opposed in half of the pairs at 6.00 Å and none at 7.02 Å) lies 0.1 meV per Pu higher. The list leaves out further states, from +0.1 up."]}}